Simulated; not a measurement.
{"formula": "MgTiPt2Sb2", "space_group": "I-42d", "property": "effective masses", "method": {"name": "r²SCAN without spin–orbit coupling or phonons, as the bare bands' conductivity masses, averaged over each edge's carriers at 300 K", "program": "The DFT code and BoltzTraP2 26.3.1", "known_error": "In our tests against HSE06 with spin–orbit coupling, r²SCAN's mean masses were 8% off for the electrons of 12 semiconductors and 13% off for the holes of nine, which were mostly too light."}, "notes": ["A carrier's mass is the harmonic mean over directions.", "The distance to the next band is the least at one k-point, among the states within 0.1 eV of the edge.", "Spin–orbit coupling on its heavy atoms can change the masses markedly.", "Coordinates of k are in the reciprocal axes of the conventional cell."], "caution": "Some of these results are doubtful; see the notes after them.", "structure": {"cell": {"a": 6.231, "c": 12.527}, "sites": [["Mg", "4a", 0, 0, 0], ["Ti", "4b", 0, 0, 0.5], ["Pt", "8d", 0.2706, 0.25, 0.125], ["Sb", "8c", 0, 0, 0.2441]], "relaxed_in": "r²SCAN", "starting_structure": "a calculated one from the Open Quantum Materials Database"}, "values": {"electron_mass_mₑ": 1.1, "electron_masses_by_direction_mₑ": {"in the ab plane": 0.77, "along c": 6.9}, "electron_density_of_states_mass_mₑ": 2.8, "effective_density_of_conduction_states_at_300_K_per_cm3": 1.2e+20, "conduction_bottom_at": "near k = (0, 0, 0.33)", "distance_to_the_next_conduction_band_eV": 0.0, "hole_mass_mₑ": 0.8, "hole_masses_by_direction_mₑ": {"in the ab plane": 0.92, "along c": 0.63}, "hole_density_of_states_mass_mₑ": 1.0, "effective_density_of_valence_states_at_300_K_per_cm3": 2.6e+19, "valence_top_at": "Γ", "distance_to_the_next_valence_band_eV": 0.09}, "ground_state": {"method": "r²SCAN", "program": "dft", "energy_above_hull_meV_per_atom": 0, "magnetic_order": "none"}, "notes_on_the_results": {"notes": ["HSE06 puts the conduction bottom at Γ, so the electrons' masses may differ from these.", "The remaining notes are on the crystal's structure and ground state.", "Without spin–orbit coupling, a narrow gap in r²SCAN of a compound of Sb, Te, Hg or Tl can be too wide as well as too narrow."]}, "run_times": {"this_property": ["r²SCAN single point with band energies, 2 runs (12 atoms, 5×5×5 k-mesh): 9 s (bands at 1 k-point) and 24 s (bands at 30 k-points) on 4 vCPUs (AMD EPYC).", "r²SCAN single point with band energies, 5 runs (12 atoms, 5×5×5 k-mesh): from 16 s (bands at 168 k-points) to 29 s (bands at 320 k-points) on 16 vCPUs (AMD EPYC), summing to 2.1 min.", "BoltzTraP2, band interpolation and Boltzmann transport (12 atoms, 9 bands, 628 irreducible k-points): 19 s on 4 vCPUs (Intel Xeon).", "Together these used 37 vCPU-minutes."]}}